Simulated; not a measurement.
{"formula": "Ce4C4Br3", "space_group": "P-1", "property": "a calculation that gave no result", "of": {"calculation": "relaxation and ground state"}, "method": {"name": "r²SCAN", "program": "dft"}, "structure": {"cell": {"a": 4.153, "b": 10.977, "c": 11.094, "alpha": 102.84, "beta": 90.29, "gamma": 94.46}, "sites": [["Ce", "2i", 0.0144, 0.0214, 0.2599], ["Ce", "2i", 0.2424, 0.3617, 0.3306], ["Ce", "2i", 0.3744, 0.8275, 0.9389], ["Ce", "2i", 0.3798, 0.833, 0.4823], ["C", "2i", 0.1345, 0.0388, 0.0164], ["C", "2i", 0.1363, 0.0409, 0.5048], ["C", "2i", 0.2387, 0.7616, 0.6946], ["C", "2i", 0.492, 0.1523, 0.2855], ["Br", "2i", 0.1935, 0.3883, 0.0772], ["Br", "2i", 0.1999, 0.403, 0.6106], ["Br", "2i", 0.4142, 0.7956, 0.2041]], "relaxed_in": null, "starting_structure": "a calculated one from the Materials Project"}, "notes_on_the_results": {"notes": ["It was stopped before it finished."]}, "run_times": {"relaxation_and_ground_state": ["The learned potential PET-MAD, first guess at the structure, which DFT may not use (22 atoms): 13 s on 4 vCPUs (AMD EPYC).", "r²SCAN single point, 49 runs: from 2.0 min (22 atoms, 96 k-points, light settings) to 1.7 h (44 atoms, 60 k-points, spin-polarised, light settings) on 16 vCPUs (AMD EPYC), summing to 21 h.", "r²SCAN single point, 9 runs (spin-polarised): from 21 min (44 atoms, 60 k-points, light settings) to 83 min (22 atoms, 192 k-points) on 32 vCPUs (AMD EPYC), summing to 6.7 h.", "r²SCAN relaxation, with its SCF unconverged, 7 runs (spin-polarised): from 6.0 min (22 atoms, 90 k-points) to 34 min (22 atoms, 192 k-points) on 16 vCPUs (AMD EPYC), summing to 1.8 h.", "r²SCAN relaxation, 5 runs (spin-polarised): from 58 min (22 atoms, 81 k-points, 7 steps) to 2.6 h (44 atoms, 45 k-points, 8 steps) on 32 vCPUs (AMD EPYC), summing to 7.0 h.", "r²SCAN relaxation (22 atoms, 81 k-points, 10 steps): 6.6 min on 16 vCPUs (AMD EPYC).", "r²SCAN single point, with its SCF unconverged, 15 runs (spin-polarised): from 6.3 min (22 atoms, 96 k-points, light settings) to 56 min (44 atoms, 48 k-points, light settings) on 16 vCPUs (AMD EPYC), summing to 5.9 h.", "Together these used 893 vCPU-hours."]}}